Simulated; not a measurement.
{"formula": "Na(CH4ON2)Cl·H2O", "space_group": "C2", "property": "Seebeck coefficient against doping and temperature", "of": {"carriers": "electrons"}, "method": {"name": "Boltzmann equation at a constant relaxation time, on r²SCAN's bands with spin–orbit coupling and without rVV10", "program": "The DFT code and BoltzTraP2 26.3.1", "known_error": "In our only tests with gaps over 1 eV in r²SCAN, on three oxides and TiCoSb, whose gaps reach 2.2 eV, it fell short of all 14 measured coefficients, typically by a third. Our checks add no k-points between the lines that a note describes, so a value can occasionally be off by several times what they show, above all where many bands cross near an edge, as in a supercell."}, "notes": ["Each mass is that of one parabolic band with as many electrons and the same conductivity or Seebeck coefficient.", "The values without an axis are for grains of all orientations side by side. In so low a symmetry the axes are the conductivity's principal ones, which are found anew at each doping and temperature.", "While one sign of carrier conducts, the coefficient depends on how the relaxation time changes with energy, and not on its length. The second set of values has scattering in proportion to the density of states, which in doped crystals missed measurements by more, nearly always falling short, and sometimes had the wrong sign.", "The highest power factor is sought among the dopings of 10¹⁷ to 10²¹ per cm³ that give the coefficient the carriers' own sign, and leave the Fermi level within 0.5 eV of the gap.", "Doping only moves the Fermi level in the static crystal's bands, which is crude at 10²¹ per cm³. Phonon drag and polarons are left out, and whether the crystal can be so doped or so heated isn't calculated.", "The remaining notes are on the crystal's structure and ground state.", "The gap in r²SCAN+rVV10 is typically 20 to 30% too narrow, by our tests."], "caution": "Some of these results are doubtful; see the notes after them.", "structure": {"cell": {"a": 18.275, "b": 5.074, "c": 6.353, "beta": 109.27}, "sites": [["Na", "4c", 0, 0, 0.2379], ["C", "4c", 0.1622, 0.7943, 0.1704], ["O", "2a", 0, 0.3517, 0], ["O", "2b", 0, 0.6836, 0.5], ["O", "4c", 0.0895, 0.8001, 0.0839], ["N", "4c", 0.1976, 0.6233, 0.3338], ["N", "4c", 0.2073, 0.963, 0.105], ["H", "4c", 0.0433, 0.4763, 0.0413], ["H", "4c", 0.0441, 0.563, 0.5461], ["H", "4c", 0.165, 0.4971, 0.389], ["H", "4c", 0.1823, 0.0683, 0.9642], ["H", "4c", 0.2559, 0.6006, 0.3861], ["H", "4c", 0.2343, 0.4527, 0.8289], ["Cl", "4c", 0.117, 0.2161, 0.6066]], "relaxed_in": "r²SCAN+rVV10", "starting_structure": "a measured one from the Crystallography Open Database"}, "values": {"net_doping_per_cm3": [1e+18, 1e+19, 1e+20, 1e+21], "seebeck_coefficient_microvolt_per_K": {"300 K": [-423, -231, -78, null], "600 K": [-513, -317, -139, null], "900 K": [-566, -369, -182, null]}, "seebeck_coefficient_with_scattering_by_density_of_states_microvolt_per_K": {"300 K": [-378, -189, -51, null], "600 K": [-465, -270, -98, null], "900 K": [-515, -318, -135, null]}, "seebeck_coefficient_by_axis_microvolt_per_K": {"best conducting": {"300 K": [-423, -231, -79, null], "600 K": [-514, -318, -140, null], "900 K": [-569, -372, -185, null]}, "second": {"300 K": [-423, -230, -78, null], "600 K": [-513, -317, -138, null], "900 K": [-565, -368, -180, null]}, "third": {"300 K": [-423, -230, -78, null], "600 K": [-512, -316, -137, null], "900 K": [-564, -367, -180, null]}}, "conductivity_over_relaxation_time_1e18_per_ohm_m_s": {"300 K": [0.048, 0.48, 4.6, null], "600 K": [0.046, 0.46, 4.4, null], "900 K": [0.044, 0.44, 4.3, null]}, "conductivity_over_relaxation_time_by_axis_1e18_per_ohm_m_s": {"best conducting": {"300 K": [0.05, 0.5, 4.8, null], "600 K": [0.049, 0.49, 4.7, null], "900 K": [0.047, 0.47, 4.6, null]}, "second": {"300 K": [0.049, 0.48, 4.6, null], "600 K": [0.047, 0.47, 4.5, null], "900 K": [0.045, 0.45, 4.3, null]}, "third": {"300 K": [0.045, 0.44, 4.2, null], "600 K": [0.043, 0.43, 4.1, null], "900 K": [0.041, 0.41, 3.9, null]}}, "fermi_level_above_the_conduction_band_bottom_eV": {"300 K": [-0.06, 0.0, 0.13, null], "600 K": [-0.18, -0.06, 0.11, null], "900 K": [-0.32, -0.14, 0.08, null]}, "conductivity_mass_in_electron_masses": {"300 K": [0.59, 0.59, 0.62, null], "600 K": [0.61, 0.61, 0.63, null], "900 K": [0.64, 0.64, 0.66, null]}, "seebeck_mass_in_electron_masses": {"300 K": [0.58, 0.58, 0.59, null], "600 K": [0.58, 0.58, 0.59, null], "900 K": [0.59, 0.59, 0.59, null]}, "highest_power_factor_over_relaxation_time_1e10_W_per_m_K2_s": {"300 K": 3.1, "600 K": 8.5, "900 K": 15}, "doping_at_that_power_factor_per_cm3": {"300 K": 4e+19, "600 K": 1e+20, "900 K": 2e+20}, "seebeck_coefficient_at_that_power_factor_microvolt_per_K": {"300 K": -132, "600 K": -136, "900 K": -146}, "gap_of_these_bands_eV": 5.62}, "ground_state": {"method": "r²SCAN+rVV10", "program": "dft", "energy_above_hull_meV_per_atom": 20, "magnetic_order": "none"}, "notes_on_the_results": {"notes": ["The bands have a gap of 5.62 eV, against a gap of 5.62 eV without spin–orbit coupling. Without spin–orbit coupling the ground state has a narrower gap, of 5.51 eV, but these bands' own was kept.", "Within 0.3 eV of their bottom, the conduction bands have minima at Γ (one valley).", "The sums count the calculated bands' states within 1.2 eV of the band edges, with BoltzTraP2's limit on the Fermi function's argument (fd._FD_XMAX) set to 60. For the second set, our script finds the mean squared velocity at each energy in bins of 0.005 meV, on up to eight randomly shifted k-meshes.", "BoltzTraP2 interpolated the bands from 1,369 k-points that symmetry leaves distinct, and misses further points near the edges by about 1 meV. The crystal's lattice planes lie up to 8.6 Å apart, so each k-point near a band edge was put on a line of 16 across the zone, at right angles to those planes. As a check, the sums were repeated with lines of half as many, and with a Fourier series that is smoother from one line to the next, each time with other random shifts. That changes the given tables of Seebeck coefficients and conductivities by 3% or less, with a coefficient's size taken as at least 86 μV/K and at most 500.", "A null Seebeck coefficient at one doping is where the Fermi level would lie over 0.5 eV beyond the gap, which wasn't calculated.", "The remaining notes are on the crystal's structure and ground state.", "Its volume ends 6% smaller than in the measured structure from which it began. The calculation leaves out thermal and zero-point expansion."]}, "run_times": {"this_property": ["r²SCAN single point (26 atoms, 36 k-points): 12 s on 4 vCPUs (AMD EPYC).", "r²SCAN single point (26 atoms, 144 k-points): 9 s on 16 vCPUs (AMD EPYC).", "r²SCAN single point with band energies (26 atoms, 36 k-points, bands at 86 k-points): 14 s on 16 vCPUs (AMD EPYC).", "r²SCAN single point with band energies (26 atoms, 36 k-points, bands at 14 k-points): 16 s on 4 vCPUs (AMD EPYC).", "r²SCAN+SOC single point with band energies, 3 runs (26 atoms, 36 k-points): from 23 s (bands at 46 k-points) to 73 s (bands at 180 k-points) on 16 vCPUs (AMD EPYC), summing to 2.4 min.", "r²SCAN+SOC single point with band energies, 5 runs (26 atoms, 36 k-points): from 3.0 min (bands at 216 k-points) to 11 min (bands at 215 k-points) on 16 vCPUs (Intel Xeon), summing to 31 min.", "BoltzTraP2, band interpolation and Boltzmann transport, 3 runs (26 atoms, 32 bands): from 63 s (693 irreducible k-points) to 79 s (1,369 irreducible k-points) on 4 vCPUs (AMD EPYC), summing to 3.6 min.", "BoltzTraP2, band interpolation and search for valleys (26 atoms, 32 bands, 297 irreducible k-points): 3 s on 4 vCPUs (AMD EPYC).", "Together these used 9.3 vCPU-hours."]}}